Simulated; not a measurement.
{"formula": "Y5Si2Bi", "space_group": "I4/mcm", "property": "vacancy", "of": {"defect": "Si vacancy", "charge": 0}, "method": {"name": "r²SCAN supercell, relaxed in a fixed cell", "program": "dft", "known_error": "In 25 pure metals the vacancy's energy was 0.3 eV from the measured one on average and up to 1.1 eV off; no alloy or metallic compound was checked, and of magnetic compounds only two oxides, whose O vacancies were 0.3 and 0.9 eV too high."}, "notes": ["It is in a ferromagnetic supercell of 64 atoms that repeats every 11.1 Å.", "In the compound the chemical potential of Si is at most its element's, and wherever it is lower, the vacancy costs less by as much.", "The values leave out spin–orbit coupling."], "caution": "The crystal's structure or ground state is in some doubt; see the notes after the results.", "values": {"formation_energy_with_its_atom_put_in_its_element_eV": 2.84, "the_same_with_no_atom_moved_eV": 2.91, "element_as": "Si (space group Fd-3m)", "change_of_net_moment_muB": 1.6}, "structure": {"cell": {"a": 7.852, "c": 13.687}, "sites": [["Y", "4c", 0, 0, 0], ["Y", "16l", 0.1562, 0.6562, 0.1383], ["Si", "8h", 0.3522, 0.8522, 0], ["Bi", "4a", 0, 0, 0.25]], "relaxed_in": "r²SCAN", "starting_structure": "a calculated one from the Alexandria database"}, "ground_state": {"method": "r²SCAN", "program": "dft", "energy_above_hull_meV_per_atom": 27, "magnetic_order": "ferromagnetic"}, "notes_on_the_results": {"notes": ["Relaxing moves the nearest atoms: 8 Y by 0.03 Å outwards on average; 1 Si by 0.04 Å inwards.", "A learned potential (PET-OMat) gave DFT its first guess, and found no other low minimum by pushing the atoms around this vacancy.", "The remaining notes are on the crystal's structure and ground state.", "DFT often gives a metal weak moments that the real one lacks, so this one's may not be real."]}, "run_times": {"this_property": ["The learned potential PET-OMat, relaxations of a supercell with a vacancy (63 atoms, 1 defect position): 33 s on 16 vCPUs (Intel Xeon).", "r²SCAN relaxation in a fixed cell, 2 runs (8 k-points, spin-polarised, 4 steps): 1.9 min (64 atoms) and 2.5 min (63 atoms) on 16 vCPUs (Intel Xeon).", "r²SCAN single point, 3 runs (spin-polarised): from 3.6 min (63 atoms, 8 k-points) to 17 min (63 atoms, 96 k-points) on 16 vCPUs (Intel Xeon), summing to 28 min.", "r²SCAN single point (16 atoms, 32 k-points, spin-polarised): 25 s on 4 vCPUs (Intel Xeon).", "Together these used 8.8 vCPU-hours.", "Its runs, timed or not, include those on the perfect crystal, but not any shared ones behind its element's energy."]}}